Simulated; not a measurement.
{"material": "amorphous Zr₃₆Ta₃₃Si₃₁ oxide", "family": "amorphous high-κ oxides", "design": {"base": "Zr", "second": "Si", "second_percent": 31, "third": "Ta", "third_percent": 33, "fourth": null, "fourth_percent": 0, "nitrogen": 0}, "nominal_atomic_percent": {"O": 68.4, "Si": 9.79, "Ta": 10.43, "Zr": 11.37}, "method": "One cell of this glass, which learned potentials quenched from the melt and DFT then relaxed. One cell's values scatter about the glass's. Springs kept the hot anions from pairing. So fast a quench leaves more disorder than a real glass has, and the composition may really crystallise or unmix. VASP then calculated the cells in r²SCAN+rVV10 at one k-point, without spin. A cell counts as relaxed if no force is over 0.15 eV/Å. A learned potential proposes how the ions follow a strain or a field, and directions in which it slides are pinned. That can leave one cell's modulus a fifth too high. The moduli are Voigt's averages, an upper bound. Neighbours are counted within 1.32 times the cation's usual distance to its three nearest anions, and their means are over the cations. The mean bond length averages each kind of bond's median. The formation energy is from the elements' crystals and molecules, whose runs had their own cutoff and k-meshes, with no correction. The electrons' responses are plain r²SCAN's. The spectrum is of independent electrons on a finer mesh, with the empty bands raised by HSE06's shift. Tauc's line is fitted where α is 30,000 to 200,000 per cm, and no gap is given where it ends well below the cells' lowest transitions. The index is at 633 nm, from ε∞ in a finite field, with that spectrum's dispersion.", "check_against_measurements": {"summary": "Against measurements on dense films and bulk glasses of oxides and oxynitrides, this method's mean error, and its root-mean-square error in a change, were: density 1% low and 5% (45 cases); Young's modulus 18% low and 21% (29 cases); index 1% high and 3% (34 cases); dielectric constant κ 3% low and 37% (76 cases); Tauc gap 13% low and 23% (31 cases, and 1 with no value). Over amorphous materials of all sorts, they were 1% high and 2% for 50 bond lengths, and 1% high and 13% for 53 coordination numbers. No formation energy or thermal conductivity was compared.", "properties": {"density": {"bar": "met", "least_change_taken_as_resolved": "12%"}, "Young's modulus": {"bar": "missed, with an error in a change of 21% (23% among films), against a bar of 11% and 64% for predicting no change", "least_change_taken_as_resolved": "26%"}, "refractive index": {"bar": "missed, with an error in a change of 4.1% among films, against a bar of 3.5% and 19% for predicting no change", "least_change_taken_as_resolved": "7%"}, "dielectric constant κ": {"bar": "missed, with an error in a change of 37% (45% among films), against a bar of 15% and 90% for predicting no change", "least_change_taken_as_resolved": "57%"}, "Tauc gap": {"bar": "missed, with an error in a change of 23%, against a bar of 9% and 39% for predicting no change", "least_change_taken_as_resolved": "26%"}, "mean bond length": {"bar": "missed, with an error in a change of 2.7% among films, against a bar of 2% and 22% for predicting no change", "least_change_taken_as_resolved": "4%"}, "mean coordination number": {"bar": "missed, with an error in a change of 13% (15% among films), against a bar of 10% and 69% for predicting no change", "least_change_taken_as_resolved": "17%"}}}, "known_limit": "In the comparison with measurements, five of nine films with much La or Zr had a calculated κ of 1.6 to 1.8 times the measured one, though two of LaLuO₃ had a third too little. So a rise in κ that comes from adding either may not be real.", "atoms_in_the_cell": {"O": 67, "Si": 10, "Ta": 10, "Zr": 11}, "density_g_per_cm3": 5.071, "youngs_modulus_gpa": 83.201, "mean_coordination": 5.161, "mean_bond_length_angstrom": 1.933, "formation_energy_ev_per_atom": -3.164, "static_dielectric_constant": 13.556, "refractive_index": 1.904, "tauc_gap_ev": 4.929, "bulk_modulus_gpa": 55.434, "shear_modulus_gpa": 33.284, "electronic_dielectric_constant": 3.51, "hse06_gap_between_levels_at_gamma_ev": 4.416, "failures": [], "structure_from_the_learned_potential": {"cubic_cell_side_angstrom": 11.157, "positions_angstrom": {"O": [[4.161, 5.347, 7.096], [5.089, 9.127, 8.247], [1.205, 8.229, 1.235], [6.033, 9.793, 2.879], [4.545, 0.656, 4.387], [2.68, 0.359, 8.034], [6.069, 7.369, 3.321], [7.821, 5.657, 10.118], [3.084, 5.133, 9.695], [0.925, 6.663, 9.711], [3.119, 1.547, 11.119], [9.201, 10.448, 2.66], [10.583, 1.492, 3.976], [5.138, 1.849, 8.343], [6.43, 6.329, 5.726], [9.882, 5.85, 0.612], [0.351, 7.359, 6.919], [7.761, 1.957, 8.671], [6.74, 10.96, 9.318], [4.851, 5.12, 4.026], [3.521, 5.04, 1.236], [6.964, 8.546, 10.347], [7.525, 10.562, 4.714], [2.172, 9.472, 6.634], [8.01, 1.591, 2.907], [6.99, 3.255, 0.407], [2.655, 9.835, 4.139], [8.907, 1.074, 0.403], [3.58, 7.548, 5.243], [1.725, 1.472, 5.157], [0.85, 4.811, 7.961], [9.216, 7.418, 8.578], [3.341, 7.366, 0.035], [3.109, 7.245, 2.739], [2.151, 10.408, 10.901], [7.411, 5.134, 3.44], [3.183, 3.317, 3.756], [2.665, 3.043, 7.902], [7.688, 9.115, 7.047], [0.051, 10.933, 1.362], [5.972, 4.22, 8.729], [3.102, 7.571, 8.162], [5.504, 9.171, 5.583], [1.342, 6.054, 4.839], [6.518, 0.357, 6.768], [0.173, 8.695, 3.804], [0.931, 4.195, 10.594], [2.516, 0.647, 2.135], [9.675, 3.479, 10.399], [9.529, 5.657, 6.311], [0.619, 1.436, 9.688], [4.704, 10.066, 10.45], [5.358, 5.922, 10.596], [4.94, 3.095, 5.86], [5.411, 0.723, 1.521], [8.48, 7.837, 4.852], [8.778, 8.039, 1.734], [11.112, 1.552, 6.81], [0.855, 4.818, 2.216], [9.449, 3.347, 2.015], [6.427, 6.732, 8.164], [3.692, 9.404, 1.735], [10.239, 8.487, 10.694], [0.18, 3.682, 5.382], [0.232, 2.17, 1.257], [5.841, 2.759, 3.436], [0.718, 9.556, 8.767]], "Si": [[3.817, 5.812, 11.004], [6.263, 5.996, 4.161], [5.988, 9.541, 9.545], [4.687, 3.495, 4.312], [6.804, 10.06, 6.106], [6.486, 0.999, 8.248], [0.192, 2.084, 5.264], [1.471, 5.162, 9.437], [6.403, 5.641, 9.384], [2.768, 8.088, 1.355]], "Ta": [[4.51, 3.618, 7.638], [10.775, 4.294, 0.847], [1.448, 1.638, 8.026], [10.987, 7.976, 8.977], [9.855, 1.097, 2.187], [2.781, 0.506, 3.957], [0.19, 5.436, 6.267], [8.25, 2.411, 10.448], [3.979, 11.099, 0.661], [1.321, 0.907, 0.226]], "Zr": [[7.48, 3.505, 2.329], [7.836, 8.849, 3.36], [6.331, 0.577, 3.38], [4.477, 8.676, 3.766], [8.115, 7.156, 6.732], [1.525, 8.205, 5.288], [2.771, 9.472, 8.523], [4.684, 7.358, 7.008], [8.551, 7.373, 10.872], [10.691, 8.985, 1.942], [2.571, 5.186, 3.019]]}}, "structure_relaxed_by_dft": {"cubic_cell_side_angstrom": 11.091, "positions_angstrom": {"O": [[4.101, 5.305, 7.058], [4.979, 9.029, 8.305], [1.215, 8.169, 1.153], [6.0, 9.773, 2.865], [4.502, 0.679, 4.351], [2.875, 0.314, 7.985], [5.965, 7.358, 3.315], [7.817, 5.519, 10.027], [3.122, 5.124, 9.615], [0.936, 6.648, 9.666], [3.114, 1.585, 11.012], [9.163, 10.369, 2.586], [10.759, 1.385, 3.85], [5.091, 1.816, 8.32], [6.331, 6.302, 5.711], [9.863, 5.802, 0.62], [0.224, 7.325, 6.881], [7.721, 1.997, 8.565], [6.768, 10.867, 9.176], [4.773, 5.072, 4.027], [3.477, 5.028, 1.253], [6.933, 8.452, 10.286], [7.551, 10.463, 4.692], [1.929, 9.53, 6.618], [8.036, 1.581, 2.936], [6.959, 3.261, 0.457], [2.599, 9.907, 4.151], [8.824, 1.096, 0.367], [3.51, 7.581, 5.216], [1.761, 1.486, 5.42], [0.88, 4.826, 7.889], [9.111, 7.337, 8.575], [3.395, 7.359, 0.022], [3.084, 7.24, 2.728], [2.231, 10.328, 10.741], [7.349, 5.153, 3.426], [3.164, 3.191, 3.756], [2.559, 2.958, 7.832], [7.636, 9.05, 7.054], [0.055, 10.848, 1.211], [5.895, 4.166, 8.721], [2.945, 7.549, 7.98], [5.467, 9.144, 5.578], [1.316, 6.017, 4.829], [6.485, 0.389, 6.672], [0.167, 8.634, 3.72], [0.996, 4.173, 10.532], [2.482, 0.687, 2.116], [9.666, 3.461, 10.327], [9.402, 5.543, 6.298], [0.673, 1.348, 9.443], [4.841, 10.103, 10.525], [5.386, 5.871, 10.611], [4.881, 3.055, 5.883], [5.43, 0.825, 1.57], [8.388, 7.746, 4.836], [8.705, 7.946, 1.72], [10.859, 1.409, 6.732], [0.875, 4.755, 2.253], [9.469, 3.298, 2.045], [6.362, 6.668, 8.141], [3.655, 9.409, 1.744], [10.162, 8.407, 10.643], [0.115, 3.611, 5.355], [0.245, 2.142, 1.121], [5.882, 2.761, 3.498], [0.63, 9.543, 8.756]], "Si": [[3.829, 5.787, 10.963], [6.176, 5.984, 4.141], [5.979, 9.488, 9.517], [4.664, 3.437, 4.33], [6.795, 9.997, 6.078], [6.467, 1.011, 8.166], [0.15, 2.003, 5.263], [1.497, 5.153, 9.367], [6.372, 5.574, 9.354], [2.773, 8.077, 1.33]], "Ta": [[4.411, 3.576, 7.654], [10.769, 4.243, 0.844], [1.489, 1.442, 7.739], [10.897, 7.918, 8.886], [9.831, 1.068, 2.095], [2.724, 0.653, 3.96], [0.142, 5.367, 6.219], [8.187, 2.463, 10.354], [3.998, 0.041, 0.711], [1.327, 0.889, 0.074]], "Zr": [[7.502, 3.505, 2.354], [7.773, 8.77, 3.327], [6.341, 0.6, 3.415], [4.4, 8.723, 3.76], [8.045, 7.075, 6.718], [1.451, 8.214, 5.268], [2.69, 9.437, 8.512], [4.62, 7.309, 6.978], [8.501, 7.269, 10.804], [10.617, 8.907, 1.84], [2.569, 5.18, 3.058]]}}, "run_times": ["melt and quench on the learned potential PET-MAD-S 1.6 (with VASP's single points, to correct its pressure), 6 runs (98 to 102 atoms): 5,933 to 6,656 s each on 4 vCPUs (AMD EPYC, Intel Xeon).", "r²SCAN+rVV10 relaxation in VASP, 6 runs (98 to 102 atoms): 404 to 1,413 s each on 16 vCPUs (AMD EPYC, Intel Xeon).", "r²SCAN response to a field in VASP, 4 runs (98 atoms): 2,611 to 3,160 s each on 16 vCPUs (AMD EPYC).", "r²SCAN+rVV10 force constants in VASP, 4 runs (98 atoms): 456 to 921 s each on 16 vCPUs (AMD EPYC).", "r²SCAN+rVV10 elastic constants in VASP, 5 runs (98 to 102 atoms): 624 to 1,591 s each on 16 vCPUs (AMD EPYC, Intel Xeon).", "HSE06 levels in VASP, 4 runs (98 atoms): 310 to 538 s each on 16 vCPUs (AMD EPYC).", "r²SCAN optical spectrum in VASP, 4 runs (98 atoms): 636 to 972 s each on 16 vCPUs (AMD EPYC, Intel Xeon).", "r²SCAN+rVV10 elastic constants in VASP, with no result: 1,078 s on 16 vCPUs (AMD EPYC)."]}